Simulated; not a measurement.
{"formula": "CaGeO3", "space_group": "Pnma", "property": "elastic stiffness", "method": {"name": "r²SCAN, from the stresses under strains of about 1% with the atoms relaxed, at 0 K", "program": "dft", "known_error": "In our tests of r²SCAN on semiconductors and insulators without moments, the bulk modulus was typically 6% from the measured one (167 crystals), and the shear modulus 4%, mostly too high (57)."}, "notes": ["The constants are the independent ones, in Voigt's notation, with x along a and y in the plane of a and b.", "The first three moduli are a polycrystal's, as Hill's means of Reuss's and Voigt's bounds, and they give the sound speeds and the Debye temperature. The hydrostatic bulk modulus is a single crystal's, in the limit of zero pressure. The minimum conductivity is Cahill's estimate of what vibrations alone would carry in the same solid fully disordered, at high temperature, and isn't the crystal's.", "An elastically stable crystal can still have unstable vibrations.", "The remaining notes are on the crystal's structure and ground state.", "A real form can lie above another if it is made at high pressure or temperature. DFT can also misrank two forms, as r²SCAN puts rutile above anatase, and hcp Co above bcc.", "The gap in r²SCAN is typically 20 to 30% too narrow, by our tests."], "structure": {"cell": {"a": 5.286, "b": 7.449, "c": 5.261}, "sites": [["Ca", "4c", 0.035, 0.25, 0.493], ["Ge", "4a", 0, 0, 0], ["O", "4c", 0.4882, 0.25, 0.5676], ["O", "8d", 0.2145, 0.5351, 0.7137]], "relaxed_in": "r²SCAN", "starting_structure": "a calculated one from the Materials Project"}, "values": {"bulk_modulus_GPa": 199, "shear_modulus_GPa": 116, "young_modulus_GPa": 292, "poisson_ratio": 0.26, "elastically_stable": true, "elastic_constants_GPa": {"C11": 341, "C12": 127, "C13": 113, "C22": 333, "C23": 146, "C33": 348, "C44": 134, "C55": 95.5, "C66": 150}, "density_g_per_cm3": 5.15, "hydrostatic_bulk_modulus_GPa": 199, "bulk_modulus_bounds_GPa": [199, 199], "shear_modulus_bounds_GPa": [114, 118], "universal_anisotropy_index": 0.16, "bulk_over_shear_modulus": 1.71, "young_moduli_along_x_y_z_GPa": [281, 251, 273], "linear_compressibilities_along_x_y_z_per_TPa": [1.8, 1.61, 1.62], "longitudinal_sound_speed_km_per_s": 8.29, "transverse_sound_speed_km_per_s": 4.75, "mean_sound_speed_km_per_s": 5.28, "debye_temperature_K": 721, "minimum_lattice_thermal_conductivity_W_per_m_K": 2.1}, "measured": ["The measured bulk modulus is 194.6 GPa, at room temperature, by ultrasonic interferometry, on a polycrystal (Liu and Li, Physical Review B, 2007).", "The measured isotropic shear modulus is 109.5 GPa, at room temperature, by ultrasonic interferometry, on a polycrystal (Liu and Li, Physical Review B, 2007).", "Crystals usually soften as they warm, so a modulus that is measured at room temperature tends to lie below the true one at 0 K.", "Measured: bulk modulus 194 GPa (GdFeO3-type perovskite, isothermal, from high-pressure compression).", "Measured: bulk modulus 194 GPa (orthorhombic perovskite, single crystal, high-pressure single-crystal X-ray diffraction).", "Measured: bulk modulus 198 GPa (orthorhombic GdFeO3-type perovskite, ceramic, ultrasonic measurement).", "Measured: density 5.17 g/cm³ (perovskite).", "Measured: longitudinal speed of sound 8.15 km/s (perovskite, isotropic aggregate value).", "Measured: longitudinal speed of sound 8.15 km/s (perovskite, isotropic aggregate).", "Measured: shear modulus 109 GPa (perovskite, isotropic aggregate value).", "Measured: shear modulus 109 GPa (perovskite, isotropic aggregate).", "Measured: transverse speed of sound 4.59 km/s (perovskite, isotropic aggregate).", "Measured: transverse speed of sound 4.59 km/s (perovskite, isotropic aggregate value)."], "ground_state": {"method": "r²SCAN", "program": "dft", "energy_above_hull_meV_per_atom": 65, "magnetic_order": "none"}, "notes_on_the_results": {"notes": ["The remaining notes are on the crystal's structure and ground state.", "The crystal lies 65 meV per atom above another structure of this formula, one from the Materials Project in space group I4_1/a."]}, "run_times": {"this_property": ["r²SCAN relaxation in a fixed cell for the elastic constants, 7 runs (20 atoms, 96 k-points): from 9 s (1 step) to 43 s (5 steps) on 16 vCPUs, summing to 3.0 min."]}}